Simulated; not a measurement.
{"formula": "LiNi3Si", "space_group": "Cmcm", "property": "electric field gradients and quadrupole couplings", "method": {"name": "r²SCAN", "program": "our DFT code", "known_error": "In our tests on 74 crystals, 83 quadrupole couplings of various elements lay typically 10% from the measured ones, and within 25% four times in five, though small ones can be far off."}, "notes": ["The gradients are for atoms at rest. Vzz is the tensor's principal value of largest size. A coupling is the size of eQVzz/h, for the isotope's tabulated quadrupole moment Q (Stone, IAEA, INDC(NDS)-0833, 2021). A site's number counts its element's sites in the structure's order."], "caution": "Some of these results are doubtful; see the notes after them.", "structure": {"cell": {"a": 3.793, "b": 14.277, "c": 3.802}, "sites": [["Li", "4c", 0, 0.1508, 0.25], ["Ni", "4c", 0, 0.5559, 0.25], ["Ni", "4c", 0, 0.7503, 0.25], ["Ni", "4c", 0, 0.9437, 0.25], ["Si", "4c", 0, 0.3507, 0.25]], "relaxed_in": "r²SCAN", "starting_structure": "a calculated one from the Alexandria database"}, "values": {"sites": {"Li": {"Vzz_1e21_V_per_m2": -0.03}, "Ni1": {"Vzz_1e21_V_per_m2": -1.52, "asymmetry": 0.05, "isotope": "61Ni", "quadrupole_coupling_size_MHz": 5.97, "highest_NQR_line_MHz": 2.99}, "Ni2": {"Vzz_1e21_V_per_m2": -0.53, "asymmetry": 0.14, "isotope": "61Ni", "quadrupole_coupling_size_MHz": 2.06, "highest_NQR_line_MHz": 1.03}, "Ni3": {"Vzz_1e21_V_per_m2": 1.62, "asymmetry": 0.69, "isotope": "61Ni", "quadrupole_coupling_size_MHz": 6.36, "highest_NQR_line_MHz": 3.42}, "Si": {"Vzz_1e21_V_per_m2": 0.78, "asymmetry": 0.41}}}, "ground_state": {"method": "r²SCAN", "program": "our DFT code", "energy_above_hull_meV_per_atom": 27, "magnetic_order": "none"}, "notes_on_the_results": {"notes": ["The gradient at Ni1, Ni2 and Ni3 is less sure than the known error says. In our repeats of gradients over 0.3 × 10²¹ V/m² that passed our other checks, our DFT code's and VASP's sizes differed by over a quarter at 17 of 48 sites of Ni and 12 of 44 of Ir, against 4% of all others.", "At Ni1, Ni2, Ni3 and Si, a coarser mesh of k-points may change the gradient by up to a quarter, or by 0.04 × 10²¹ V/m² where it is small.", "At Li the asymmetry comes out as 0.37, with Vzz along b, and 7Li's coupling and highest NQR line as 0.028 and 0.014 MHz. Only Vzz is given as a value, and it shows only that the gradient is near zero, since in a metal so small a one may be mostly the k-mesh's noise."]}, "run_times": {"this_property": ["Our DFT code, r²SCAN single point with electric field gradients, 2 runs (10 atoms): 20 s (1,944 k-points) and 35 s (3,960 k-points) on 16 vCPUs (Intel Xeon)."]}}